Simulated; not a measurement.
{"fragment": "Ta(HCl)NCl3", "formula": "TaHNCl4", "face": "ε-TaN(10-11)", "about": "Part of a network of reactions for the thermal atomic layer deposition of TaN on itself. The slab was cut from the crystal at rev-vdW-DF2's lattice (a = 5.210, c = 2.913 Å), and is 9.2 Å thick, with its lowest 58% of atoms held and N outermost. In rev-vdW-DF2 it had the lowest surface energy of 12 endings with the film's own formula, of 4 low-index faces that aren't polar, each in its smallest cell. In rev-vdW-DF2's tests of this slab with Cl, CO and an adatom, a finer k-mesh than the energies' moved an energy of adsorption by up to 0.02 eV (0.7%), a wider cell (where the site was the same) by 0.006 eV (0.3%), and more held layers by 0.03 eV (1.1%), where the percentages are of those energies' mean size. Vibrations are taken on a rigid slab, so by the reduced mass the stretch of a bond to one of its N, other than H's, can be a quarter or more too low. The film is taken to be this form of the crystal, though it may grow in another, or be amorphous.", "method": "Plane-wave PAW DFT. rev-vdW-DF2 made the structures and vibrations, from starts that learned potentials proposed, and r²SCAN+rVV10, optB88-vdW and RPBE are single points on those structures. optB88-vdW is close kin to rev-vdW-DF2, so their agreement shows little, and RPBE has no dispersion, so it binds large fragments too weakly. A star marks what is adsorbed. Each fragment is alone in its cell on a clean face, where a film that grows is crowded and rough. Energies are electronic, with no zero-point energy unless they say so. The slab is Ta48N48, with its lowest 56 atoms held, in a cell of 1.12 nm² by 27.5 Å, with a dipole correction. Its k-mesh is 2×2 shifted for structures and 3×3 shifted for energies, which are extrapolated from a Gaussian smearing of 0.2 eV. Each energy had a search for lower electronic states. rev-vdW-DF2's also tested for a magnet, and the other methods have spin only where it found one. Free molecules and solids were relaxed in rev-vdW-DF2 too, in cells and meshes of their own, and each method has one cutoff for them and the slab. Atoms count as bonded within 1.22 times the sum of their covalent radii plus 0.1 Å, and hollows of different stacking aren't told apart. Wavenumbers are with the slab held still, so by the reduced mass the stretch of a bond to one of its atoms is too low, by up to about half where that atom is much the lighter.", "search": "The learned potential PET-MAD relaxed 112 starts, which were made by docking it at random sites. It then tried 96 changes to the lowest. Another learned potential relaxed 144 more starts. DFT relaxed 4 of the proposed structures.", "known_errors": ["Against 9 binding energies of H, O and small molecules on Ru, Rh and Ir, derived from measurements, the mean absolute error was 0.33 eV (29% of the mean size) in rev-vdW-DF2, 0.49 (43%) in r²SCAN+rVV10, 0.33 (29%) in optB88-vdW and 0.29 (25%) in RPBE. In rev-vdW-DF2, all of them were too strong. RPBE's error is mostly that of NH₃ and two alkanes, which it binds too weakly or not at all. In rev-vdW-DF2, 7 differences between them of over 0.2 eV (0.61 on average) were 25% off, and 100% had the right sign. So rev-vdW-DF2 missed our pass mark (0.2 eV and 25%, with differences under 50% off and 85% right in sign). Trends between faces are barely tested. No measured case had a halogen, a precursor or a large ligand, or was on Mo or a compound.", "In all 26 whole reactions that were checked against tabulated enthalpies (of metal halides, carbonyls and RuO₄), all four methods put the way from the gaseous precursor to the film too far uphill, by a mean 1.6 to 1.9 eV a molecule (47% to 57% of the mean size). Their spread doesn't show this error, and how it's shared among the steps is unknown.", "A random 75 early fragments were searched again, about three times as hard and from another seed. In rev-vdW-DF2 that found a state over 0.1 eV lower (3% of a mean formation energy) in 6 of them, by at most 0.8 eV. The larger ones among them had had about 50 to 65 starts on PET-MAD, where later ones have 112."], "first_starts_that_became_something_else_on_PET-MAD": {"TaNCl3* + Cl* + H*": 30, "TaNCl2* + 2 Cl* + H*": 19, "TaNCl4* + H*": 16, "TaNCl3* + HCl*": 10, "others": 33}, "formation_energy_eV": {"reaction": "Ta(solid) + 4 HCl(g) + NH3(g) → Ta(HCl)NCl3* + 3 H2(g)", "rev-vdW-DF2": -7.28, "r²SCAN+rVV10": -7.83, "optB88-vdW": -7.69, "RPBE": -5.3, "range": "2.53 eV, 36% of their mean size (0.55 eV without RPBE)", "signs": "agree"}, "in_rev-vdW-DF2": {"bonded": "Ta to 1 N and 2 Ta; Cl to 1 Ta (×2); N to 2 Ta", "bonds_to_the_slab_Å": {"Ta1–N(s)": [2.05], "Ta1–Ta(s)": [2.9, 2.96], "Cl4–Ta(s)": [2.54], "Cl5–Ta(s)": [2.5], "N7–Ta(s)": [2.06, 2.17]}, "own_bonds_Å": {"Ta1–Cl2": 2.7, "Cl2–H3": 1.36, "Ta1–Cl4": 2.55, "Ta1–Cl5": 2.6, "Ta1–Cl6": 2.5, "Ta1–N7": 1.87}, "bader_charge_e": -1.26, "bader_charges_e": {"Ta1": 2.03, "Cl2": -0.37, "H3": 0.36, "Cl4": -0.61, "Cl5": -0.64, "Cl6": -0.61, "N7": -1.42}, "work_function_eV": {"clean": 4.28, "with_it": 4.38}, "d_band_centre_of_the_bonded_atoms_when_clean_eV": 0.9, "largest_move_of_a_slab_atom_Å": 0.15, "wavenumbers_cm-1": "39 44 65 71 94 133 137 154 160 170 195 223 252 269 277 381 451 491 544 823 2015", "poses_and_their_eV_above_it_on_the_structures_mesh": [["Ta to 1 N and 2 Ta; Cl to 1 Ta (×2); N to 2 Ta", 0.0], ["Ta to 4 Ta; Cl to 1 Ta (×2); N to 2 Ta", 0.73]], "structure_Å": "Ta1 0.00 0.00 1.53; Cl2 -0.26 0.63 4.14; H3 1.09 0.48 3.95; Cl4 -2.48 0.55 1.76; Cl5 -1.02 -2.35 1.96; Cl6 2.29 -0.06 2.52; N7 0.03 1.62 0.59; Ta(s) 0.56 0.61 -1.25; Ta(s) -0.72 -2.04 -0.50; N(s) 1.01 -1.03 0.07; Ta(s) -2.92 0.53 -0.75; Ta(s) -0.70 3.21 -0.49"}, "doubts": ["Some of these results are doubtful; see the notes after them."], "notes_on_the_results": {"doubts": ["In DFT 1 of its 4 starts didn't stay whole, and the lowest of those became TaNCl3* + HCl*, so this minimum may be a high and short-lived one, whose energy is no guide to how strongly the face binds it."]}, "run_times": ["a search for a fragment's poses with the learned potential PET-MAD (103 atoms): 1,890 s on 16 vCPUs (Intel Xeon).", "relaxations with a learned potential, and not DFT (103 atoms): 29 s on one shared H100.", "rev-vdW-DF2 relaxation of a slab, 5 runs (96 to 103 atoms): 72 to 711 s each on 16 vCPUs (AMD EPYC).", "rev-vdW-DF2 single point on a slab, with a search for lower electronic states, 3 runs (96 to 103 atoms): 88 to 1,368 s each on 16 vCPUs (AMD EPYC, Intel Xeon).", "r²SCAN+rVV10 single point on a slab, with a search for lower electronic states, 2 runs (96 to 103 atoms): 280 to 948 s each on 16 vCPUs (AMD EPYC, Intel Xeon).", "optB88-vdW single point on a slab, with a search for lower electronic states, 2 runs (96 to 103 atoms): 120 to 127 s each on 16 vCPUs (Intel Xeon).", "RPBE single point on a slab, with a search for lower electronic states, 2 runs (96 to 103 atoms): 103 to 215 s each on 16 vCPUs (Intel Xeon).", "rev-vdW-DF2 force constants of an adsorbate by finite differences in the DFT code, 2 runs (103 atoms): 526 to 664 s each on 16 vCPUs (AMD EPYC, Intel Xeon)."]}